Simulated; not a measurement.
{"formula": "MgNbRuGa", "space_group": "F-43m", "property": "Bader charges", "method": {"name": "r²SCAN, with Bader's analysis of the density", "program": "our DFT code", "known_error": "In our tests on over 100 crystals, our DFT code's and VASP's mean charges of an element differed by 0.01 e in the median, and by about 0.3 e at most, in perchlorates, where our DFT code's match a calculation with all the electrons."}, "notes": ["A Bader charge is not an oxidation state: in a salt it's usually smaller, and in an alloy it also counts how the atoms share the space.", "Our own script averages the atoms' charges, and gives any maximum of the density on a bond between two like atoms of a non-metal or metalloid to those atoms.", "The remaining notes are on the crystal's structure and ground state.", "In an intermetallic compound, boride, carbide or silicide of a transition metal, the gap in r²SCAN can be too wide as well as too narrow."], "values": {"mean_charges_e": {"Mg": 1.57, "Nb": 0.62, "Ru": -1.68, "Ga": -0.51}, "mean_basin_volumes_Å3": {"Mg": 5.1, "Nb": 16.5, "Ru": 22.5, "Ga": 17.2}}, "structure": {"cell": {"a": 6.258}, "sites": [["Mg", "4a", 0, 0, 0], ["Nb", "4c", 0.25, 0.25, 0.25], ["Ru", "4b", 0.5, 0.5, 0.5], ["Ga", "4d", 0.75, 0.75, 0.75]], "relaxed_in": "r²SCAN", "starting_structure": "a calculated one from the Open Quantum Materials Database"}, "ground_state": {"method": "r²SCAN", "program": "our DFT code", "energy_above_hull_meV_per_atom": 102, "magnetic_order": "none"}, "run_times": {"this_property": ["Our DFT code, r²SCAN single point with Bader charges (4 atoms, 9×9×9 k-mesh): 9 s on 4 vCPUs (Intel Xeon)."]}}